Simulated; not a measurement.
{"formula": "Ta2AlC", "space_group": "P6_3/mmc", "property": "the optical frequencies, with the atoms that move in each", "method": {"name": "lattice dynamics at Γ, starting from the crystal as relaxed in r²SCANh", "program": "our DFT code", "run_in": "r²SCANh", "as_run": ["Our DFT code calculated the vibrations at Γ from displacements in r²SCANh, for the relaxed crystal. No second code here has checked a metal's vibrations in a hybrid."], "in_general": "The harmonic frequencies at the zone centre of the primitive cell are calculated in the ground state's own method and magnetic order, for a metal or an insulator. They leave out the longitudinal shift, anharmonicity and the rest of the zone, so they can't show that a crystal is stable. Against 15 or more crystals' measurements, r²SCAN's and HSE06's highest frequency was typically 2 or 3% off, more if soft. Our DFT code gives the force constants, or VASP the forces on displaced atoms, from which our own scripts take them. The scripts impose the crystal's symmetry and the acoustic sum rule, and find the modes."}, "notes": ["Our DFT code calculated the vibrations at Γ from displacements in r²SCANh, for the relaxed crystal. No second code here has checked a metal's vibrations in a hybrid."], "values": {"lowest_optical_vibration_at_Γ_in_cm⁻¹": 66, "highest_vibration_at_Γ_without_the_longitudinal_shift_in_cm⁻¹": 680}, "structure": {"cell": {"a": 3.077, "c": 13.878}, "sites": [["Ta", "4f", "1/3", "2/3", 0.5899], ["Al", "2c", "1/3", "2/3", 0.25], ["C", "2a", 0, 0, 0]], "relaxed_in": "r²SCANh", "starting_structure": "a calculated one from the Materials Project"}, "notes_on_the_results": {"notes": ["Optical vibrations at Γ in cm⁻¹, each with the element that has the largest share of its kinetic energy: 66 (×2, 97% Ta), 98 (97% Ta), 117 (×2, 88% Ta), 136 (×2, 100% Ta), 179 (94% Ta), 194 (×2, 93% Al), 195 (×2, 88% Al), 203 (100% Ta), 342 (94% Al), 358 (93% Al), 648 (97% C), 650 (97% C), 678 (×2, 97% C), 680 (×2, 97% C).", "Each element's frequency in cm⁻¹, if one of its atoms moved in every primitive cell, all in step, with the other atoms held, as a root mean square over sites and directions: Ta 147, Al 249 and C 659. That leaves out the forces between an atom and its own copies, the nearest 3.1 Å away, so an atom that moved alone could be far faster. The root mean square of all the frequencies at Γ, with the three acoustic ones as zero, is 367 cm⁻¹."]}, "run_times": {"this_calculation": ["Our DFT code, r²SCANh finite-difference Γ-point phonons with their ground state (8 atoms, 1,024 k-points): 15 min on 32 vCPUs (AMD EPYC).", "Our DFT code, r²SCAN single point with band energies (8 atoms, 507 k-points, bands at 164 k-points): 8 s on 4 vCPUs (AMD EPYC).", "Together these used 7.9 vCPU-hours."]}}